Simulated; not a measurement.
{"formula": "Ag2PdF8", "space_group": "P2_1/c", "property": "relaxed structure and formation energy", "method": {"name": "r²SCAN", "program": "dft", "known_error": "On oxides and halides in our tests, it missed measured formation enthalpies by 0.07 eV per atom and volumes by 1% on average. Its competing phases and elements may have used any of our builds. Put on one zero, their energies agreed within 0.13 meV per atom in nine of ten, but about one magnetic run in fifty ended in another state."}, "notes": ["The hull is built from a list of measured and predicted phases of these elements, in the same method. Most of those were relaxed by a learned potential and then loosely by DFT, which in a few left the potential's cell as it was.", "In our tests the cohesive energies of 22 transition metals missed by 0.4 eV per atom on average, and a compound carries its elements' errors in proportion.", "A label such as F1 counts that element's sites, in the structure's order.", "The formation energy is relative to fcc Ag, fcc Pd (ferromagnetic in r²SCAN, unlike the real metal; the moments lower that metal by about 10 meV per Pd atom) and F₂ molecules.", "Our list of phases has no other structure of this formula, so none was compared.", "r²SCAN can choose the wrong magnetic order, or give one to a crystal that really has none."], "caution": "Some of these results are doubtful; see the notes after them.", "structure": {"cell": {"a": 4.508, "b": 11.695, "c": 6.831, "beta": 128.94}, "sites": [["Ag", "4e", 0.2748, 0.1902, 0.5341], ["Pd", "2a", 0, 0, 0], ["F", "4e", 0.0768, 0.5995, 0.3108], ["F", "4e", 0.0948, 0.13, 0.8719], ["F", "4e", 0.4008, 0.7233, 0.1366], ["F", "4e", 0.5231, 0.521, 0.7914]], "relaxed_in": "r²SCAN", "before_relaxation": {"source": "a guess, made by putting other elements into another crystal's structure, and relaxing or resizing it with learned potentials", "space_group": "P2_1/c", "cell": {"a": 4.867, "b": 11.325, "c": 6.83, "beta": 128.77}, "sites": [["Ag", "4e", 0.2938, 0.1913, 0.547], ["Pd", "2a", 0, 0, 0], ["F", "4e", 0.0416, 0.5992, 0.2856], ["F", "4e", 0.0841, 0.1365, 0.8704], ["F", "4e", 0.4059, 0.7233, 0.1285], ["F", "4e", 0.4968, 0.5231, 0.7722]]}}, "values": {"formation_energy_eV_per_atom": -1.361, "energy_above_hull_meV_per_atom": 32, "cohesive_energy_eV_per_atom": 2.89, "band_gap_eV": 0.67, "gap_is_direct": false, "least_direct_gap_eV": 0.77, "density_g_per_cm3": 5.62, "volume_Å3_per_atom": 12.73, "magnetic_order": "ferromagnetic", "kind_of_order_is_decided_in_this_method": true, "net_moment_μB_per_formula_unit": 2.0, "dimensions_of_bonding": 3, "is_polar": false, "nearest_neighbours_Å": {"Pd–F": 1.92, "Ag–F": 2.02}, "neighbours": {"Ag": "6 F at 2.02 to 2.51 Å [2 more F at 2.96 to 2.97 Å]", "Pd": "6 F (2 at 1.92 and 4 at 1.93 Å) [PdF₆ octahedron, angles 85 to 95°]", "F1": "1 Pd at 1.93 Å and 1 Ag at 2.12 Å (Pd–F–Ag 136°)", "F2": "1 Pd at 1.93 Å and 1 Ag at 2.28 Å (Pd–F–Ag 128°)", "F3": "3 Ag (1 at 2.02, 1 at 2.41 and 1 at 2.51 Å)", "F4": "1 Pd at 1.92 Å and 1 Ag at 2.19 Å (Pd–F–Ag 120°)"}, "shortest_distances_of_other_pairs_Å": {"Ag–Pd": 3.56, "Ag–Ag": 3.69}, "lowest_mixture_of_other_formulas": [{"formula": "AgPdF6", "space_group": "P-1", "share_of_atoms": 0.727, "formation_energy_eV_per_atom": -1.416, "structure_is_from": "the Materials Project"}, {"formula": "AgF2", "space_group": "Pbca", "share_of_atoms": 0.273, "formation_energy_eV_per_atom": -1.328, "structure_is_from": "the Materials Project"}], "energy_above_that_mixture_meV_per_atom": 32}, "notes_on_the_results": {"notes": ["DFT reaches this structure both by itself and after a learned potential has taken the relaxation's first steps. No distortion of lower symmetry was looked for, except any that an order of spins or orbitals brings, so the crystal may be unstable against one.", "Through its 6 F, Ag shares corners with 6 Ag (Ag–F–Ag 113 to 133°) and 3 Pd. Through its 6 F, Pd shares corners with 6 Ag.", "The band gap is indirect, from a point near k = (0.33, 0, −0.29) to the zone-boundary point k = (0.5, 0, 0). Both edges of the gap belong to the minority spin. The least direct gap within one spin lies at the zone-boundary point k = (0.5, 0, 0). Here k is in the reciprocal axes of the conventional cell.", "Without a U, the gap in r²SCAN of a compound with moments on an open d shell can be several times too narrow."]}, "run_times": {"relaxation_and_ground_state": ["The learned potential PET-MAD, first guess at the structure, which DFT may not use (22 atoms): 20 s on 4 vCPUs (AMD EPYC).", "r²SCAN single point, 3 runs (22 atoms): from 16 s (72 k-points, light settings) to 31 s (36 k-points, spin-polarised) on 4 vCPUs (AMD EPYC), summing to 74 s.", "r²SCAN single point, 31 runs (spin-polarised): from 11 s (22 atoms, 72 k-points, light settings) to 2.0 min (88 atoms, 42 k-points) on 16 vCPUs (AMD EPYC), summing to 14 min.", "r²SCAN relaxation, 5 runs (22 atoms, spin-polarised): from 7 s (36 k-points, 2 steps) to 50 s (72 k-points, 9 steps) on 16 vCPUs (AMD EPYC), summing to 2.2 min.", "r²SCAN single point with band energies, 3 runs (22 atoms, 168 k-points, spin-polarised): from 25 s (bands at 10 k-points) to 49 s (bands at 173 k-points) on 16 vCPUs (AMD EPYC), summing to 1.7 min.", "Together these used 4.8 vCPU-hours."]}}